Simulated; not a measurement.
{"formula": "CsNpSnSe3", "space_group": "P2_1/m", "property": "relaxed structure and formation energy", "method": {"name": "r²SCAN+rVV10", "program": "dft", "known_error": "On compounds of Pa to Cm in our tests, with or without rVV10, it missed over 50 measured formation enthalpies by 0.07 to 0.08 eV per atom and 147 volumes by 2.2% on average."}, "notes": ["A learned potential took the relaxation's first steps, and DFT finished it. No distortion of lower symmetry was looked for, except any that an order of spins or orbitals brings, so the crystal may be unstable against one.", "The values with spin–orbit coupling rest on a further run, with no atom moved and the spins started along c. All the others leave it out. With Pa to Cm we haven't tested the coupling's effect on the formation energy against measurement, and it can differ much between functionals and between programs.", "The hull is built from a list of measured and predicted phases of these elements, in the same method. Most of those were relaxed by a learned potential and then loosely by DFT, which in a few left the potential's cell as it was.", "In our tests the cohesive energies of Th to Cm missed by up to 1 eV per atom.", "A label such as Se1 counts that element's sites, in the structure's order.", "The formation energy is relative to bcc Cs, α-Np, grey Sn and trigonal Se.", "Our list of phases has no other structure of this formula, so none was compared.", "A partly filled 5f shell has several states in r²SCAN, and a calculation can end in one that is up to 0.1 eV per atom above the lowest, with another gap and another ranking of the magnetic orders.", "The moments on neptunium are the spins alone, without the orbital moment, which opposes the spin and is usually as large or larger. The real moments on neptunium, and their order, may be quite different, or they may vanish.", "Neptunium has no stable isotope, so this crystal is radioactive.", "Its two gaps alone don't show whether spin–orbit coupling has inverted the bands.", "With spin–orbit coupling a gap in r²SCAN+rVV10 is usually too narrow, unless the bands are inverted, so it needn't be nearer the real one than the gap without.", "r²SCAN+rVV10 can choose the wrong magnetic order, or give one to a crystal that really has none."], "caution": "Some of these results are doubtful; see the notes after them.", "structure": {"cell": {"a": 9.194, "b": 4.243, "c": 11.608, "beta": 109.53}, "sites": [["Cs", "2e", 0.231, 0.25, 0.2704], ["Np", "2e", 0.6397, 0.25, 0.1534], ["Sn", "2e", 0.1367, 0.25, 0.5605], ["Se", "2e", 0.1194, 0.25, 0.7825], ["Se", "2e", 0.5921, 0.25, 0.8939], ["Se", "2e", 0.66, 0.25, 0.4165]], "relaxed_in": "r²SCAN+rVV10", "before_relaxation": {"source": "a calculated one from the Alexandria database", "space_group": "P2_1/m", "cell": {"a": 9.298, "b": 4.304, "c": 11.64, "beta": 109.49}, "sites": [["Cs", "2e", 0.2253, 0.25, 0.2615], ["Np", "2e", 0.64, 0.25, 0.1514], ["Sn", "2e", 0.1425, 0.25, 0.5671], ["Se", "2e", 0.1284, 0.25, 0.7947], ["Se", "2e", 0.5813, 0.25, 0.8938], ["Se", "2e", 0.6584, 0.25, 0.4082]]}}, "values": {"formation_energy_eV_per_atom": -1.341, "energy_above_hull_meV_per_atom": 20, "cohesive_energy_eV_per_atom": 4.22, "band_gap_eV": 0.34, "gap_is_direct": false, "least_direct_gap_eV": 0.41, "density_g_per_cm3": 5.65, "volume_Å3_per_atom": 35.57, "magnetic_order": "ferromagnetic", "kind_of_order_is_decided_in_this_method": false, "net_moment_μB_per_formula_unit": 4.0, "formation_energy_with_spin_orbit_eV_per_atom": -1.304, "band_gap_with_spin_orbit_eV": 0.2, "dimensions_of_bonding": 3, "is_polar": false, "nearest_neighbours_Å": {"Sn–Se": 2.63, "Np–Se": 2.9, "Cs–Se": 3.59}, "neighbours": {"Cs": "7 Se at 3.59 to 4.04 Å and 1 Sn at 3.75 Å", "Np": "6 Se at 2.90 to 3.00 Å [NpSe₆ octahedron, angles 88 to 96°]", "Sn": "3 Se (1 at 2.63 and 2 at 2.78 Å) and 2 Sn at 3.23 Å [SnSe₃, with angles of 99°]", "Se1": "1 Sn at 2.63 Å, 2 Np at 2.98 Å and 2 Cs at 3.73 Å", "Se2": "3 Np (1 at 2.90 and 2 at 2.93 Å) and 2 Cs at 3.59 Å", "Se3": "2 Sn at 2.78 Å, 1 Np at 3.00 Å and 3 Cs (1 at 3.74 and 2 at 4.04 Å)"}, "shortest_distances_of_other_pairs_Å": {"Np–Sn": 3.9}, "lowest_mixture_of_other_formulas": [{"formula": "CsNpSe2", "space_group": "P6_3/mmc", "share_of_atoms": 0.667, "formation_energy_eV_per_atom": -1.803, "structure_is_from": "Alexandria"}, {"formula": "SnSe", "space_group": "Pnma", "share_of_atoms": 0.333, "formation_energy_eV_per_atom": -0.478, "structure_is_from": "the Materials Project"}], "energy_above_that_mixture_meV_per_atom": 20}, "notes_on_the_results": {"notes": ["Through its 6 Se, Np shares edges with 4 Np and 2 Sn. Through its 3 Se, Sn shares edges with 2 Np, and corners with 2 Sn (Sn–Se–Sn 99°). That count leaves out Cs.", "The magnetic order is undecided, since an order that lay near or below parallel spins in rougher runs has no final run on this structure.", "The band gap runs from the top of the valence bands at the zone-boundary point k = (0, 0, 0.5) in the majority spin to the bottom of the conduction bands at Γ in the other. At their nearest, the two edges' k-points lie 0.29 Å⁻¹ apart. The least direct gap within one spin lies at the zone-boundary point k = (0, 0, 0.5). r²SCAN puts the filled 5f levels of neptunium too high and the empty ones too low, so the real gap may be much wider than r²SCAN's. Here k is in the reciprocal axes of the conventional cell."]}, "run_times": {"relaxation_and_ground_state": ["The learned potential PET-OMat, first guess at the structure, which DFT may not use (12 atoms): 9 s on 4 vCPUs (AMD EPYC).", "r²SCAN+rVV10 single point (12 atoms, 30 k-points, spin-polarised): 5.2 min on 4 vCPUs (Intel Xeon).", "r²SCAN+rVV10 single point, 15 runs (spin-polarised): from 60 s to 19 min (both of those: 24 atoms, 60 k-points, light settings) on 16 vCPUs (Intel Xeon), summing to 66 min.", "r²SCAN+rVV10 relaxation, 6 runs (spin-polarised): from 4.6 min (12 atoms, 48 k-points, 10 steps) to 56 min (24 atoms, 48 k-points, 2 steps) on 16 vCPUs, summing to 1.7 h.", "r²SCAN+rVV10 relaxation, 2 runs (24 atoms, 24 k-points, spin-polarised): 34 min (10 steps) and 1.9 h (7 steps) on 32 vCPUs (Intel Xeon).", "r²SCAN+rVV10 relaxation, with its SCF unconverged, 2 runs (24 atoms, 24 k-points, spin-polarised): 5.3 to 11 min each on 16 vCPUs (Intel Xeon).", "r²SCAN+rVV10 single point with band energies, 3 runs (12 atoms, spin-polarised): from 2.4 min (30 k-points, bands at 18 k-points) to 4.5 min (96 k-points, bands at 188 k-points) on 16 vCPUs (Intel Xeon), summing to 9.6 min.", "r²SCAN+rVV10+SOC single point with band energies, 2 runs (12 atoms, 30 k-points): 51 min (with a search for the band edges over many further k-points) and 55 min (bands at 18 k-points) on 16 vCPUs (Intel Xeon).", "Together these used 160 vCPU-hours."]}}